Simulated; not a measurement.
{"formula": "SrScTiPt2", "space_group": "I-4m2", "property": "plasma frequency and Fermi velocity", "method": {"name": "r²SCAN", "program": "The DFT code and BoltzTraP2 26.3.1", "known_error": "In our tests on 28 metals, its plasma frequencies missed the measured ones by 13% in the median and were mostly too high, most of all in the magnets Fe and FeSn, at 1.7 and 2.6 times the measured."}, "notes": ["BoltzTraP2 interpolated the bands from 243 irreducible k-points. The sums over the Fermi surface are at 300 K, without spin–orbit coupling. The plasma frequency is Drude's, unscreened. All electrons are taken to have one mean free path λ, which isn't calculated. Correlations that make electrons heavier are left out.", "These are the figures of the magnetic order that is given, and can change much with that order."], "caution": "The crystal's structure or ground state is in some doubt; see the notes after the results.", "structure": {"cell": {"a": 4.479, "c": 11.021}, "sites": [["Sr", "2a", 0, 0, 0], ["Sc", "2c", 0, 0.5, 0.25], ["Ti", "2d", 0, 0.5, 0.75], ["Pt", "4e", 0, 0, 0.3771]], "relaxed_in": "r²SCAN", "starting_structure": "a calculated one from the Alexandria database"}, "values": {"plasma_frequency_eV": 2.4, "rms_fermi_velocity_1e5_m_per_s": 2.73, "resistivity_times_mean_free_path_1e-16_ohm_m2": 26.1, "lowest_plasma_frequency_eV": 1.86, "highest_plasma_frequency_eV": 2.63, "resistivity_times_mean_free_path_along_best_axis_1e-16_ohm_m2": 22.3, "resistivity_times_mean_free_path_along_worst_axis_1e-16_ohm_m2": 39.4}, "ground_state": {"method": "r²SCAN", "program": "dft", "energy_above_hull_meV_per_atom": 55, "magnetic_order": "antiferromagnetic", "kind_of_order_is_decided_in_this_method": false}, "notes_on_the_results": {"notes": ["The plasma frequency is 2.63 eV in the ab plane and 1.86 along c, with a root mean square of 2.40. On their own k-mesh, these sums have 0.65 states per eV and atom at the Fermi level.", "The resistivity times λ is 22.3 × 10⁻¹⁶ Ω m² in the ab plane and 39.4 along c, with a harmonic mean of 26.1.", "The remaining notes are on the crystal's structure and ground state.", "The magnetic order is undecided, since the lowest states are too close to rank with confidence. DFT often gives a metal weak moments that the real one lacks, so this one's may not be real."]}, "run_times": {"this_property": ["r²SCAN single point with band energies, 5 runs (10 atoms, 432 k-points, spin-polarised): from 24 s (bands at 50 k-points) to 75 s (bands at 320 k-points) on 16 vCPUs (AMD EPYC), summing to 4.2 min.", "BoltzTraP2, band interpolation and Boltzmann transport, 3 runs (10 atoms, 14 bands): from 4 s (243 irreducible k-points) to 5 s (105 irreducible k-points) on 4 vCPUs (Intel Xeon), summing to 14 s.", "Together these used 69 vCPU-minutes."]}}